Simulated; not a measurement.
{"formula": "Cs2CaYbSb2", "space_group": "P-4m2", "property": "spin–orbit splittings at the band edges", "method": {"name": "r²SCAN with spin–orbit coupling", "program": "dft", "known_error": "In our tests on 11 semiconductors with no atom heavier than tellurium, r²SCAN's split-off energies were typically 5% under the measured ones (in Carrier and Wei, arXiv:cond-mat/0403409), while its gaps are usually too narrow, and its spin splittings have had only one test against measurement (Sakano et al., arXiv:1205.3005)."}, "notes": ["The bands, and so the gap, were made self-consistent with spin–orbit coupling, with no atom moved.", "The remaining notes are on the crystal's structure and ground state.", "r²SCAN binds trivalent Yb too weakly, by about 0.6 eV for each Yb atom beyond its usual error, and divalent YbCl₂ by 0.4, in our tests against measurement.", "r²SCAN puts ytterbium's filled 4f states too high, so the real gap may be much wider than r²SCAN's.", "With spin–orbit coupling a gap in r²SCAN+rVV10 is usually too narrow, so it needn't be nearer the real one than the gap without."], "values": {"r²SCAN_gap_without_the_coupling_eV": 0.26, "r²SCAN_gap_with_the_coupling_eV": 0.0}, "structure": {"cell": {"a": 5.371, "c": 8.762}, "sites": [["Cs", "2g", 0, 0.5, 0.3665], ["Ca", "1a", 0, 0, 0], ["Yb", "1b", 0.5, 0.5, 0], ["Sb", "2g", 0, 0.5, 0.813]], "relaxed_in": "r²SCAN+rVV10", "starting_structure": "a calculated one from the Open Quantum Materials Database"}, "ground_state": {"method": "r²SCAN+rVV10", "program": "dft", "energy_above_hull_meV_per_atom": 1, "magnetic_order": "none"}, "notes_on_the_results": {"notes": ["With the coupling any gap is under 0.05 eV in this functional, so there are no band edges to tell of.", "The remaining notes are on the crystal's structure and ground state.", "Spin–orbit coupling takes the ground state's density of states at the Fermi level from 0.00 to 6.94 per eV per atom."]}, "run_times": {"this_property": ["r²SCAN single point, 2 runs (6 atoms): 8 s (36 k-points) and 14 s (150 k-points) on 4 vCPUs (Intel Xeon).", "r²SCAN single point with band energies, 2 runs (6 atoms, 96 k-points): 17 s (bands at 29 k-points) and 23 s (bands at 71 k-points) on 4 vCPUs (Intel Xeon).", "r²SCAN+SOC single point with band energies (6 atoms, 75 k-points, with a search for the band edges over many further k-points): 28 s on 16 vCPUs (Intel Xeon).", "Together these used 12 vCPU-minutes."]}}